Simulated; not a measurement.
{"formula": "NaBrO3", "space_group": "P2_13", "property": "the electronic and static permittivities, Born charges and optical vibrations at Γ", "method": {"name": "the dielectric response, starting from the crystal as relaxed in PBE+D3", "program": "our DFT code", "run_in": "PBE+D3", "as_run": ["Our DFT code calculated the response to a field and the vibrations at Γ by perturbation theory in PBE+D3, for the relaxed crystal."], "by_quantity": ["birefringence: PBE+D3, of the electrons alone, at long wavelengths; in size", "refractive index: PBE+D3, of the electrons alone, at long wavelengths"], "in_general": "Perturbation theory gives the electronic permittivity and, except in most magnets, the Born charges. Where it can't take the ground state's functional, another stands in. Harmonic vibrations give the ions' part. Against measurements, r²SCAN's electronic permittivity was typically 5% off (HSE06's 2%), at worst 31% high or 66% low, and the top frequency 3%. Across 120 crystals, r²SCAN's static permittivity was typically 4% off below 20, and 21% above. Our DFT code gives the electrons' response and force constants. A repeat uses VASP. Our own scripts take slopes where runs give only forces or Berry phases, impose symmetry and sum rules, find the modes, and apply Gonze and Lee's formulas."}, "notes": ["Our DFT code calculated the response to a field and the vibrations at Γ by perturbation theory in PBE+D3, for the relaxed crystal."], "structure": {"cell": {"a": 6.707}, "sites": [["Na", "4a", 0.077, 0.077, 0.077], ["Br", "4a", 0.4046, 0.4046, 0.4046], ["O", "12b", 0.0069, 0.2156, 0.4002]], "relaxed_in": "PBE+D3", "starting_structure": "a measured one from the Crystallography Open Database"}, "values": {"electronic_permittivity": 2.82, "static_permittivity": 6.2, "refractive_index": 1.678, "birefringence": 0, "lowest_optical_vibration_at_Γ_in_cm⁻¹": 68, "highest_vibration_at_Γ_without_the_longitudinal_shift_in_cm⁻¹": 789, "highest_vibration_at_Γ_with_the_longitudinal_shift_in_cm⁻¹": 808}, "notes_on_the_results": {"notes": ["Electronic permittivity ε∞, with the ions held: 2.82. Well below the gap and above the vibrations, the mean gives a refractive index of 1.678.", "Born charges in e, as means over directions: Na +1.18, Br +2.56 (principal values +1.98, +2.85 and +2.85), O −1.25 (principal values −2.10, −0.84 and −0.80).", "Static permittivity, with the ions free and the cell held: 6.18. Of the 3.37 that the ions add to the mean, 0.78 comes from the vibration at 155 cm⁻¹ (kinetic energy 52% Na and 42% O), 0.65 from that at 77 cm⁻¹ (49% Br, 31% O and 19% Na) and 0.54 from that at 139 cm⁻¹ (62% O and 35% Na). The polar vibrations' mean frequency, weighted by what each adds and taken over inverse squares, is 130 cm⁻¹.", "Optical vibrations at Γ, without the longitudinal shift, run from 68 to 789 cm⁻¹, and number 57. The lowest one's kinetic energy is 47% Br, 37% O and 15% Na, and the highest one's 86% O and 14% Br. With the field that a long polar wave brings, the highest frequency in any direction is 808 cm⁻¹, and that vibration's kinetic energy is 80% O and 20% Br."]}, "run_times": {"this_calculation": ["Our DFT code, PBE+D3 DFPT Γ-point phonons, permittivity and Born charges with their ground state (20 atoms, 32 k-points, 32-point k-mesh for the field's response in a reduced basis): 2.4 min on 16 vCPUs (AMD EPYC)."]}}